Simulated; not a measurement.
{"formula": "CaSc2MoO6", "space_group": "P1", "property": "refractive index and optical absorption", "method": {"name": "r²SCAN+U by independent particles, moved to HSE06's gap, without excitons, local fields, phonons or spin–orbit coupling", "program": "dft", "known_error": "We have no test on magnets, and in our tests on 54 other crystals with direct gaps over 1.2 eV, it missed the refractive index measured below the gap by 3% on average."}, "notes": ["In a magnet one shift for all transitions is crude, and those within an ion's own shell, which colour many such crystals, are missing.", "The onsets share the error of HSE06's gap. In our one test on a magnet of a 4d or 5d metal HSE06's gap was about 2 eV wider than the measured one, and in 44 magnetic insulators of 3d metals it missed by 0.7 eV on average.", "The remaining notes are on the crystal's structure and ground state.", "The gap in r²SCAN+U may be too narrow, but a U on Mo or W can also open a gap in a crystal that is really a metal.", "r²SCAN+U can choose the wrong magnetic order, or give one to a crystal that really has none."], "caution": "Some of these results are doubtful; see the notes after them.", "values": {"refractive_index_at_long_wavelengths": 2.12, "electronic_permittivity": 4.5, "refractive_index_at_589_nm": 2.23, "refractive_index_at_589_nm_by_polarisation": {"at 63° from a": 2.13, "at 25° from c": 2.26, "at 27° from b": 2.29}, "birefringence_at_long_wavelengths": 0.111, "birefringence_at_589_nm": 0.163, "abbe_number": null, "onset_of_direct_absorption_at_1_per_μm_eV": 2.17, "onset_above_band_gap_eV": 0.16, "onset_of_direct_absorption_at_10_per_μm_eV": 4.27, "direct_absorption_at_589_nm_per_μm": 0.62, "efficiency_of_an_ideal_solar_cell_0.5_μm_thick_by_direct_absorption_percent": 8.6}, "structure": {"cell": {"a": 5.402, "b": 5.411, "c": 5.706, "alpha": 90.46, "beta": 117.46, "gamma": 119.41}, "sites": [["Ca", "1a", 0, 0, 0], ["Sc", "1a", 0.5546, 0.2761, 0.827], ["Sc", "1a", 0.5669, 0.7886, 0.3512], ["Mo", "1a", 0.9635, 0.4772, 0.444], ["O", "1a", 0.0735, 0.4322, 0.1578], ["O", "1a", 0.0816, 0.2066, 0.6329], ["O", "1a", 0.4554, 0.8895, 0.6401], ["O", "1a", 0.5085, 0.0829, 0.1515], ["O", "1a", 0.7372, 0.6491, 0.1602], ["O", "1a", 0.7655, 0.5666, 0.6336]], "relaxed_in": "r²SCAN+U (U = 2.7 eV on Mo)", "starting_structure": "a calculated one from the Alexandria database"}, "ground_state": {"method": "r²SCAN+U", "program": "dft", "energy_above_hull_meV_per_atom": 74, "magnetic_order": "antiferromagnetic"}, "notes_on_the_results": {"notes": ["Every transition is moved up by 0.22 eV, which makes the least direct gap 2.03 eV, as in HSE06. The band gap in HSE06 is 2.01 eV, and without phonons nothing is absorbed between the two.", "The transition across r²SCAN+U's least direct gap is weak: its Kane energy 2|p|²/m is 0.01 eV, as a mean over polarisations. No transition at that point up to 3.0 eV higher has a mean Kane energy of 1 eV.", "Some polarisation reaches 1 per μm at 2.05 eV, and each has done so by 3.08 eV. But they don't all reach it at once until 3.62 eV.", "Up to 9 eV, the mean ε₂, smoothed by 0.1 eV, has peaks of 0.25 at 2.3 eV, 1.7 at 4.5 eV, 6.0 at 6.9 eV and 6.4 at 8.3 eV.", "Light of 589 nm lies above the direct gap, so the index there is the real part of a complex one, which we haven't tested and which can change fast with the wavelength. The mean index rises by 0.0108 from 656 to 486 nm, for an Abbe number of 113.8, which doesn't count, since the crystal absorbs at or near those wavelengths.", "Sunlight (AM1.5G) offers 14.4 mA/cm² above the band gap of 2.01 eV, of which a film 500 nm thick on a mirror, with no reflection at its front, absorbs 5.6. With only the radiative loss of a perfect absorber with that gap, a film's efficiency would be 8.6%.", "HSE06 can hold up moments and open a false gap in a compound of a 4d or 5d metal that is really a metal, as many ruthenates and molybdates are."]}, "run_times": {"this_property": ["HSE06 single point with band energies, 2 runs (20 atoms, 36 k-points, bands at 9 k-points, spin-polarised): 79 to 85 s each on 16 vCPUs (AMD EPYC).", "PBEsol+U single point, 2 runs (20 atoms, 12 k-points, spin-polarised): 12 to 14 s each on 4 vCPUs (AMD EPYC).", "PBEsol+U search for the lowest filling of the orbitals (20 atoms, 12 k-points, spin-polarised, light settings): 60 s on 4 vCPUs (AMD EPYC).", "r²SCAN+U single point with independent-particle optics (20 atoms, 196 k-points, 178 bands, k·p interpolation between the k-points, spin-polarised): 3.0 min on 16 vCPUs (AMD EPYC).", "r²SCAN+U single point with independent-particle optics (20 atoms, 196 k-points, 1 k-point for the optics, 68 empty bands, spin-polarised): 2.6 min on 16 vCPUs (AMD EPYC).", "Together these used 2.3 vCPU-hours."]}}